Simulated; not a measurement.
{"material": "amorphous SiO₂/largely crystalline HfO₂ with an oxide layer of 75% Ga and 25% La", "family": "dipole layers between amorphous silica and largely crystalline hafnia", "design": {"dopant": "Ga", "codopant": "La", "share": 25}, "added_cations_1e14_per_cm2": {"Ga": 5.44, "La": 1.81}, "method": "Learned potentials made this structure. NEP89 quenched the two films, and PET-MAD relaxed them, and then, with every mass set to 25 u, melted the middle of the stack at 5000 K, held it at 3200 K for 4.5 ps, cooled it to 1400 K in 9 ps and then to 100 K, and relaxed it. r²SCAN at 500 eV (PAW, Γ point, dipole correction) then relaxed it for up to 12 steps, towards 0.12 eV/Å. Atoms tagged 0 stayed where the potentials put them, and those tagged 2 moved as one body. The undoped stacks' and crystalline oxides' values were calculated beforehand in the DFT code, with the same PAW files. A threshold shift is the vacuum step of a blank, which is the same stack with a layer of HfO₂, less this stack's.", "check_against_measurements": "This method missed its check: for six elements, differences between mean shifts were 0.32 V off, where 0.25 was allowed and predicting no change gives 0.44. That supports a large change's direction, and not its size. The other quantities are unchecked. No measured shift was compared for Ga.", "limits": "There is no silicon channel, gate metal or fixed charge, and the layer was put at the interface by hand. The potentials have no explicit long-range electrostatics. PET-MAD's energies favour large dipoles more than r²SCAN's do, so it probably exaggerates differences between layers. The slab's free faces can set its gap. The melt's height is fixed by an assumed volume for each oxide, which the added thickness mostly repeats.", "note": "This is one small glass. Its step scatters from glass to glass by 0.6 to 1.2 V, depending on the layer, so only the mean of many is a prediction. A state's shares are as the DFT code divides it among the atoms, and another division would give other shares.", "zero_of_the_shifts": "The blank only adds HfO₂ to HfO₂, which should shift nothing, yet its vacuum step lies 0.26 ± 0.05 V from that of the stack with no layer, for an unknown cause. So the zero of these shifts is unsure by about that much, and those from the blank were mostly more negative than the measured ones. This layer's mean shift is negative from the blank and positive from the stack with no layer, so the calculation doesn't show which way it moves a threshold.", "threshold_shift_of_all_cells_V": {"mean": -0.151, "standard_error": 0.07, "cells": 128, "mean_from_the_stack_with_no_layer": 0.114}, "r2SCAN": {"vacuum_step_hafnia_less_silica_eV": -2.179, "slab_gap_eV": 4.147, "highest_filled_state_shares": {"O": 0.94, "Si": 0.04, "Hf": 0.0, "Ga": 0.0, "La": 0.02}, "lowest_empty_state_shares": {"O": 0.39, "Si": 0.0, "Hf": 0.6, "Ga": 0.0, "La": 0.0}, "threshold_shift_V": 0.553, "largest_force_left_eV_per_angstrom": 0.664, "dopants": {"Ga": {"effective_coordination_number": 4.22, "oxygen_bond_angstrom": 1.886, "share_of_its_oxygens_on_Si": 0.42, "share_of_its_oxygens_on_Hf": 0.42}, "La": {"effective_coordination_number": 5.95, "oxygen_bond_angstrom": 2.487, "share_of_its_oxygens_on_Si": 0.5, "share_of_its_oxygens_on_Hf": 0.5}}, "Si_O_Si_bridges": 43, "oxygens_on_one_Si": 10, "O_O_bonds": 0}, "structure_from_the_learned_potentials": {"cell_angstrom": [10.5, 10.5, 29.0], "elements": "O Si O O O O O O O O O O O Si Si Si O O Si Si O O O O Si Si O Si Si O Si O Si O O O O Si O Si Si O O O Si O O O O O Si O O O O O O O Si O Si O Si O O Si Si Si Si O O O O Hf O O O Hf O O O Hf O O Hf O O Hf Hf O O Hf O O O O Hf O O O O Hf Hf O Hf O Hf Hf O Hf O O O Hf O O Hf O O Hf O O O Hf Hf O Hf O O O O Hf Hf O O Hf O O O O O Hf O O Ga O La Ga O Ga La O O Ga O O Ga O O Ga O O O O", "tags": "10011000111011110011001000001110011011000111110101101001111000011100110012112122211122112221111112212122222121121222112122112111221221122111222111111111111111111111", "positions_angstrom": [[7.412, 9.169, 11.481], [8.002, 7.991, 6.261], [7.133, 3.147, 7.632], [7.743, 6.663, 9.708], [1.9, 6.465, 10.922], [8.863, 3.274, 5.724], [6.727, 7.056, 5.874], [1.797, 2.548, 8.711], [9.028, 8.012, 13.116], [4.248, 4.319, 12.982], [3.09, 4.2, 10.626], [3.029, 1.208, 6.797], [9.58, 10.475, 12.169], [6.155, 9.913, 12.098], [10.163, 2.68, 14.761], [1.677, 6.987, 12.409], [7.755, 9.486, 5.599], [6.931, 1.698, 5.375], [4.516, 4.222, 11.371], [2.266, 9.675, 11.933], [6.109, 5.636, 8.007], [7.339, 0.576, 7.735], [7.284, 3.314, 12.538], [2.779, 5.827, 8.612], [5.842, 5.8, 6.42], [6.678, 1.872, 8.502], [9.803, 2.257, 8.179], [6.895, 0.259, 6.176], [4.405, 9.068, 9.804], [1.943, 5.237, 15.224], [0.45, 5.617, 14.689], [10.271, 7.116, 8.392], [10.006, 3.238, 6.861], [1.568, 0.565, 11.572], [5.11, 2.739, 11.167], [5.298, 10.439, 6.179], [5.522, 5.319, 10.641], [6.632, 2.281, 11.517], [10.113, 4.796, 7.307], [2.876, 5.554, 7.013], [8.895, 7.682, 9.05], [7.224, 1.955, 10.024], [8.815, 1.823, 15.116], [5.196, 10.06, 10.806], [8.967, 8.981, 11.828], [0.311, 2.013, 13.4], [8.03, 8.326, 7.845], [0.611, 4.425, 9.769], [1.516, 6.285, 6.428], [5.668, 9.064, 13.412], [0.132, 1.183, 11.995], [4.183, 9.732, 8.344], [6.514, 0.942, 12.487], [0.881, 2.665, 6.212], [4.234, 6.1, 6.289], [9.497, 8.488, 10.345], [3.111, 7.013, 13.344], [3.009, 8.992, 10.654], [2.045, 5.205, 9.936], [3.01, 3.944, 6.819], [10.464, 6.344, 6.968], [6.355, 4.455, 5.604], [4.367, 0.51, 7.382], [9.983, 4.282, 14.668], [10.304, 2.154, 10.748], [6.148, 6.324, 9.502], [2.219, 2.569, 7.131], [7.271, 3.165, 6.019], [0.341, 2.834, 9.396], [5.2, 7.667, 9.593], [9.401, 7.14, 5.962], [5.075, 1.674, 8.285], [7.472, 9.99, 19.682], [9.254, 10.107, 23.197], [5.914, 9.899, 17.608], [8.966, 10.039, 17.693], [5.754, 8.644, 21.804], [9.204, 6.12, 19.495], [2.254, 0.867, 21.617], [2.255, 3.392, 21.806], [7.504, 0.901, 23.573], [7.505, 8.543, 18.167], [3.076, 9.96, 13.324], [1.991, 4.493, 18.301], [7.503, 7.525, 22.094], [4.002, 6.152, 23.565], [0.31, 9.851, 15.931], [3.992, 3.392, 18.159], [2.254, 10.109, 23.199], [4.005, 8.96, 23.625], [9.252, 0.861, 21.614], [5.812, 0.736, 19.442], [7.447, 4.86, 19.571], [2.476, 9.981, 17.592], [4.109, 9.996, 19.528], [7.487, 7.341, 19.901], [7.57, 3.418, 18.182], [4.004, 0.901, 23.569], [2.254, 8.642, 21.806], [9.402, 7.609, 18.137], [5.755, 6.118, 21.612], [2.356, 6.096, 19.468], [4.004, 2.276, 22.098], [9.254, 3.387, 21.809], [5.754, 4.861, 23.194], [7.501, 3.711, 23.624], [4.002, 7.528, 22.096], [0.542, 3.089, 18.001], [7.503, 8.959, 23.621], [4.028, 8.626, 18.007], [4.007, 2.013, 19.921], [0.505, 3.708, 23.624], [3.894, 3.124, 16.162], [5.755, 10.11, 23.197], [9.256, 8.638, 21.806], [0.501, 6.149, 23.574], [9.19, 0.691, 19.453], [5.71, 7.365, 18.012], [9.257, 6.111, 21.613], [2.342, 0.622, 19.446], [2.248, 6.116, 21.615], [4.004, 3.711, 23.624], [7.434, 4.163, 16.311], [0.566, 8.84, 17.633], [0.503, 7.522, 22.099], [4.008, 4.815, 19.759], [5.671, 5.968, 19.519], [9.689, 4.557, 18.37], [0.504, 8.958, 23.625], [7.503, 6.152, 23.565], [7.554, 2.026, 19.969], [2.254, 4.86, 23.197], [7.503, 2.274, 22.099], [0.541, 6.86, 20.016], [3.983, 7.367, 19.888], [0.504, 2.273, 22.098], [5.754, 3.394, 21.803], [9.154, 2.082, 17.947], [5.841, 2.24, 18.081], [0.522, 9.998, 19.319], [5.756, 0.868, 21.617], [9.254, 4.859, 23.197], [0.502, 0.899, 23.569], [10.222, 6.857, 15.45], [5.984, 9.891, 15.592], [0.703, 2.439, 16.013], [6.198, 3.052, 14.573], [3.55, 5.333, 14.373], [0.511, 2.047, 19.848], [8.676, 7.786, 14.881], [2.875, 1.122, 15.674], [2.367, 1.968, 17.969], [5.533, 4.817, 17.82], [9.166, 0.208, 15.927], [7.835, 9.571, 15.292], [5.209, 5.605, 15.021], [4.01, 8.528, 14.01], [7.463, 7.239, 16.203], [0.655, 5.992, 13.112], [6.361, 5.77, 16.381], [4.374, 8.784, 15.801], [2.235, 7.488, 17.923], [1.184, 8.52, 12.348], [5.238, 0.979, 15.19]]}, "structure_after_r2SCAN": {"cell_angstrom": [10.5, 10.5, 29.0], "elements": "O Si O O O O O O O O O O O Si Si Si O O Si Si O O O O Si Si O Si Si O Si O Si O O O O Si O Si Si O O O Si O O O O O Si O O O O O O O Si O Si O Si O O Si Si Si Si O O O O Hf O O O Hf O O O Hf O O Hf O O Hf Hf O O Hf O O O O Hf O O O O Hf Hf O Hf O Hf Hf O Hf O O O Hf O O Hf O O Hf O O O Hf Hf O Hf O O O O Hf Hf O O Hf O O O O O Hf O O Ga O La Ga O Ga La O O Ga O O Ga O O Ga O O O O", "tags": "10011000111011110011001000001110011011000111110101101001111000011100110012112122211122112221111112212122222121121222112122112111221221122111222111111111111111111111", "positions_angstrom": [[7.538, 9.517, 11.369], [8.002, 7.991, 6.261], [7.133, 3.147, 7.632], [7.763, 6.682, 9.732], [1.655, 6.628, 10.706], [8.863, 3.274, 5.724], [6.727, 7.056, 5.874], [1.797, 2.548, 8.711], [8.988, 7.936, 12.831], [4.524, 4.333, 13.031], [3.038, 4.434, 10.837], [3.029, 1.208, 6.797], [9.762, 10.479, 12.251], [6.214, 10.042, 12.04], [10.297, 2.911, 14.526], [1.711, 7.039, 12.246], [7.755, 9.486, 5.599], [6.931, 1.698, 5.375], [4.548, 4.345, 11.392], [2.383, 9.628, 11.984], [6.109, 5.636, 8.007], [7.339, 0.576, 7.735], [7.324, 3.433, 12.348], [2.779, 5.827, 8.612], [5.842, 5.8, 6.42], [6.678, 1.872, 8.502], [9.803, 2.257, 8.179], [6.895, 0.259, 6.176], [4.426, 9.083, 9.795], [2.007, 5.418, 15.145], [0.562, 5.816, 14.55], [10.271, 7.116, 8.392], [10.006, 3.238, 6.861], [1.771, 0.6, 11.722], [5.092, 2.865, 10.998], [5.298, 10.439, 6.179], [5.543, 5.417, 10.654], [6.596, 2.392, 11.401], [10.113, 4.796, 7.307], [2.876, 5.554, 7.013], [8.895, 7.682, 9.05], [7.25, 1.942, 9.998], [8.938, 2.06, 14.883], [5.205, 10.094, 10.791], [9.048, 9.088, 11.708], [0.421, 2.236, 13.189], [8.03, 8.326, 7.845], [0.604, 4.398, 9.78], [1.516, 6.285, 6.428], [5.846, 9.134, 13.36], [0.285, 1.188, 11.948], [4.183, 9.732, 8.344], [6.415, 1.107, 12.449], [0.881, 2.665, 6.212], [4.234, 6.1, 6.289], [9.53, 8.594, 10.239], [3.176, 6.971, 12.98], [3.044, 8.982, 10.643], [1.988, 5.276, 9.933], [3.01, 3.944, 6.819], [10.464, 6.344, 6.968], [6.355, 4.455, 5.604], [4.367, 0.51, 7.382], [10.055, 4.498, 14.607], [10.378, 2.01, 10.647], [6.172, 6.361, 9.483], [2.219, 2.569, 7.131], [7.271, 3.165, 6.019], [0.345, 2.827, 9.366], [5.26, 7.718, 9.565], [9.401, 7.14, 5.962], [5.075, 1.674, 8.285], [7.759, 10.269, 19.291], [9.538, 10.348, 22.749], [6.252, 10.249, 17.207], [9.273, 10.267, 17.276], [6.038, 8.885, 21.356], [9.463, 6.368, 19.047], [2.538, 1.108, 21.169], [2.539, 3.633, 21.357], [7.788, 1.142, 23.125], [7.751, 8.824, 17.795], [3.29, 9.768, 13.317], [2.274, 4.721, 17.932], [7.787, 7.766, 21.646], [4.286, 6.393, 23.117], [0.595, 10.117, 15.496], [4.237, 3.709, 17.746], [2.538, 10.35, 22.75], [4.289, 9.201, 23.177], [9.536, 1.102, 21.166], [6.087, 1.039, 18.955], [7.644, 5.131, 19.0], [2.662, 10.224, 17.202], [4.38, 10.297, 19.092], [7.777, 7.576, 19.502], [7.949, 3.662, 17.711], [4.288, 1.142, 23.12], [2.538, 8.883, 21.358], [9.646, 7.869, 17.75], [6.039, 6.359, 21.164], [2.624, 6.331, 19.056], [4.288, 2.518, 21.65], [9.538, 3.628, 21.361], [6.038, 5.102, 22.746], [7.785, 3.952, 23.176], [4.286, 7.769, 21.647], [0.859, 3.331, 17.584], [7.787, 9.2, 23.172], [4.241, 8.869, 17.644], [4.295, 2.286, 19.468], [0.789, 3.949, 23.176], [4.115, 3.658, 15.613], [6.039, 10.351, 22.749], [9.54, 8.88, 21.358], [0.785, 6.39, 23.126], [9.482, 0.916, 19.032], [5.979, 7.771, 17.736], [9.541, 6.352, 21.165], [2.612, 0.901, 18.996], [2.532, 6.357, 21.167], [4.288, 3.952, 23.175], [7.452, 4.484, 15.958], [0.804, 9.068, 17.213], [0.787, 7.763, 21.651], [4.292, 5.02, 19.421], [5.904, 6.247, 19.082], [9.946, 4.781, 17.931], [0.788, 9.199, 23.177], [7.787, 6.393, 23.117], [7.829, 2.307, 19.498], [2.538, 5.101, 22.749], [7.787, 2.515, 21.651], [0.804, 7.078, 19.575], [4.217, 7.601, 19.486], [0.788, 2.514, 21.65], [6.038, 3.635, 21.355], [9.483, 2.308, 17.543], [6.108, 2.629, 17.607], [0.78, 10.241, 18.913], [6.04, 1.109, 21.168], [9.538, 5.1, 22.749], [0.786, 1.14, 23.121], [10.408, 7.141, 15.242], [6.13, 10.015, 15.184], [0.927, 2.594, 15.665], [6.359, 3.026, 14.384], [3.689, 5.12, 14.515], [0.84, 2.3, 19.412], [8.841, 7.971, 14.614], [2.931, 1.047, 15.179], [2.703, 2.224, 17.475], [5.397, 5.374, 17.295], [9.399, 0.388, 15.508], [8.045, 9.784, 14.922], [4.994, 6.457, 14.761], [4.273, 8.147, 13.931], [7.606, 7.471, 15.883], [0.697, 6.029, 12.962], [6.417, 6.097, 15.902], [4.547, 8.996, 15.611], [2.469, 7.735, 17.536], [1.198, 8.579, 12.342], [5.238, 1.101, 14.984]]}, "run_times": ["melt and quench of 2 cells with the learned potential PET-MAD, 64 runs (164 atoms): 2,254 to 5,695 s each on 4 vCPUs (AMD EPYC, Intel Xeon).", "r²SCAN relaxation, 128 runs (164 atoms): 129 to 1,368 s each on 16 vCPUs (AMD EPYC, Intel Xeon).", "HSE06 single point, 4 runs (164 atoms): 398 to 776 s each on 16 vCPUs (AMD EPYC)."]}